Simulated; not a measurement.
{"formula": "RbPbIBr2", "space_group": "P4/mbm", "property": "relaxed structure and formation energy", "method": {"name": "r²SCAN+rVV10", "program": "dft"}, "notes": ["A learned potential took the relaxation's first steps, and DFT finished it. No distortion of lower symmetry was looked for, except any that an order of spins or orbitals brings, so the crystal may be unstable against one.", "The values with spin–orbit coupling rest on a further run, with no atom moved. All the others leave it out. In our tests on four compounds of Pb, formation energies lay 0.12 eV per atom below measured enthalpies on average without the coupling, and 0.03 below with it.", "The hull is built from a list of measured and predicted phases of these elements, in the same method. Most of those were relaxed by a learned potential and then loosely by DFT, which in a few left the potential's cell as it was.", "Without spin–orbit coupling, which lowers free atoms of Tl, Pb, Bi and Po, the cohesive energy is too high.", "The formation energy is relative to bcc Rb, fcc Pb, solid I₂ and solid Br₂.", "Our list of phases has no other structure of this formula, so none was compared.", "Without spin–orbit coupling, the gap in r²SCAN+rVV10 of a compound of Pb, Bi or Po can be far wider than the real one, as it is in PbTe and Bi₂Te₃.", "With spin–orbit coupling a gap in r²SCAN+rVV10 is usually too narrow, so it needn't be nearer the real one than the gap without."], "structure": {"cell": {"a": 7.981, "c": 6.326}, "sites": [["Rb", "2c", 0, 0.5, 0.5], ["Pb", "2a", 0, 0, 0], ["I", "2b", 0, 0, 0.5], ["Br", "4g", 0.1664, 0.6664, 0]], "relaxed_in": "r²SCAN+rVV10", "before_relaxation": {"source": "a calculated one, made by putting other elements into a structure from the Materials Project or the Crystallography Open Database and relaxing it with the learned potential PET-OMat", "space_group": "P4/mbm", "cell": {"a": 8.15, "c": 6.428}, "sites": [["Rb", "2c", 0, 0.5, 0.5], ["Pb", "2a", 0, 0, 0], ["I", "2b", 0, 0, 0.5], ["Br", "4g", 0.1697, 0.6697, 0]]}}, "values": {"formation_energy_eV_per_atom": -1.315, "energy_above_hull_meV_per_atom": 41, "cohesive_energy_eV_per_atom": 2.98, "band_gap_eV": 1.88, "gap_is_direct": true, "least_direct_gap_eV": 1.88, "density_g_per_cm3": 4.78, "volume_Å3_per_atom": 40.3, "magnetic_order": "none", "formation_energy_with_spin_orbit_eV_per_atom": -1.258, "band_gap_with_spin_orbit_eV": 1.05, "least_direct_gap_with_spin_orbit_eV": 1.05, "dimensions_of_bonding": 3, "is_polar": false, "nearest_neighbours_Å": {"Pb–Br": 2.98, "Pb–I": 3.16, "Rb–Br": 3.68}, "neighbours": {"Rb": "4 Br at 3.68 Å and 4 I at 3.99 Å", "Pb": "4 Br at 2.98 Å and 2 I at 3.16 Å [PbBr₄I₂ octahedron]", "I": "2 Pb at 3.16 Å (180° apart) and 4 Rb at 3.99 Å", "Br": "2 Pb at 2.98 Å (143° apart) and 2 Rb at 3.68 Å"}, "lowest_mixture_of_other_formulas": [{"formula": "RbPb2Br5", "space_group": "I4/mcm", "share_of_atoms": 0.457, "formation_energy_eV_per_atom": -1.324, "structure_is_from": "the Materials Project"}, {"formula": "RbPbI3", "space_group": "Pnma", "share_of_atoms": 0.333, "formation_energy_eV_per_atom": -1.152, "structure_is_from": "the Materials Project"}, {"formula": "Rb4PbBr6", "space_group": "R-3c", "share_of_atoms": 0.209, "formation_energy_eV_per_atom": -1.75, "structure_is_from": "the Materials Project"}], "energy_above_that_mixture_meV_per_atom": 41}, "notes_on_the_results": {"notes": ["Through its 2 I and 4 Br, Pb shares corners with 6 Pb (Pb–Br/I–Pb 143 to 180°). That count leaves out Rb.", "No moments survive from a start with parallel spins.", "The band gap is direct, at Z."], "on_the_method": {"known_error": "On compounds with a large volume per atom in our tests, it missed measured formation enthalpies by 0.06 eV per atom and volumes by 1.7% on average. Its competing phases and elements may have used any of our builds. Put on one zero, their energies agreed within 0.13 meV per atom in nine of ten, but about one magnetic run in fifty ended in another state."}}, "run_times": {"relaxation_and_ground_state": ["r²SCAN+rVV10 single point, 2 runs (10 atoms): 7 s (16 k-points) and 12 s (24 k-points, spin-polarised) on 4 vCPUs (Intel Xeon).", "r²SCAN+rVV10 relaxation (10 atoms, 24 k-points, 5 steps): 17 s on 4 vCPUs (Intel Xeon).", "r²SCAN+rVV10 relaxation (10 atoms, 96 k-points, 3 steps): 14 s on 16 vCPUs (Intel Xeon).", "r²SCAN+rVV10 single point with band energies, 2 runs (10 atoms, 24 k-points): 8 s (bands at 3 k-points) and 14 s (bands at 25 k-points) on 4 vCPUs (Intel Xeon).", "r²SCAN+rVV10+SOC single point with band energies, 2 runs (10 atoms, 16 k-points): 17 s (bands at 8 k-points) and 17 s (with a search for the band edges over many further k-points) on 16 vCPUs (Intel Xeon).", "Together these used 17 vCPU-minutes."]}}